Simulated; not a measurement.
{"formula": "Ba7Cl2F12", "space_group": "P-6", "property": "lattice thermal conductivity", "of": {"temperature_K": 600}, "method": {"name": "the phonons' Boltzmann equation with three-phonon, four-phonon and isotope scattering, and wave-like tunnelling between branches, on forces from r²SCAN", "program": "The DFT code, phono3py 4.13 and FourPhonon 1.3, with our own scripts for the force constants", "known_error": "In our tests near 300 K, some in PBEsol, crystals that were too anharmonic for this method or had imaginary modes came out at 0.3 to 4 times the measured value."}, "notes": ["The crystal is taken as perfectly ordered, and any mixing of its elements on one kind of site, as in a solid solution, would usually lower the conductivity, and greatly if their masses differ widely.", "An element's sites are numbered in the order in which the structure lists them.", "Wavevectors q are in the reciprocal axes of the conventional cell.", "The remaining notes are on the crystal's structure and ground state.", "The gap of a halide in r²SCAN is typically 25 to 35% too narrow, by our tests."], "caution": "Some of these results are doubtful; see the notes after them.", "values": {"conductivity_W_per_m_K": null}, "structure": {"cell": {"a": 10.638, "c": 4.166}, "sites": [["Ba", "1a", 0, 0, 0], ["Ba", "3j", 0.409, 0.1095, 0], ["Ba", "3k", 0.1128, 0.7112, 0.5], ["Cl", "1c", "1/3", "2/3", 0], ["Cl", "1f", "2/3", "1/3", 0.5], ["F", "3j", 0.1217, 0.2767, 0], ["F", "3j", 0.4314, 0.3688, 0], ["F", "3k", 0.0494, 0.4358, 0.5], ["F", "3k", 0.2159, 0.1179, 0.5]], "relaxed_in": "r²SCAN", "starting_structure": "a calculated one from the Materials Project"}, "ground_state": {"method": "r²SCAN", "program": "dft", "energy_above_hull_meV_per_atom": 2, "magnetic_order": "none"}, "notes_on_the_results": {"notes": ["The conductivity isn't settled, since at 600 K the calculated widths of its phonons are on average 13.2% of their frequencies, and we trust this perturbation theory only up to 8%. Without four-phonon scattering, whose calculated rates are unsure once they are so high, the mean width would be 7.6%. The fitted force constants give no imaginary phonon.", "The solution itself came to 0.70 W/(m K), as a mean over directions. That and the figures below may be far off, and count as no values. In our tests, crystals that were too anharmonic mostly came out at 0.4 to 0.9 times their measured conductivities, but CuI at 4 times. The force constants were fitted to the forces in 68 randomly displaced supercells, with Born charges found by perturbation theory with r²SCAN.", "By direction, the solution came to 0.68 W/(m K) in the plane of a and b, and 0.72 along c.", "The heat capacity is 2.09 MJ/(m³ K). In displacements as large as classical thermal motion's, the cubic forces are 30% of the harmonic ones. The strongest bonds set that figure, which says little of a loosely held atom. Over all the modes, most of which carry little heat, the phonons' widths are on average 13.2% of their frequencies, and would be 7.6% without four-phonon scattering. Four-phonon collisions make 24% of the scattering of those that carry the heat.", "Half of the heat is carried by phonons below 31 cm⁻¹, and nine tenths below 102, in a spectrum that reaches 354. Half is carried by free paths of over 5.9 nm, in modes that hold 0.54% of the heat capacity. Half is carried by phonons that are faster than 2.0 km/s, and half by those that live longer than 2.5 ps. These medians follow whichever modes still carry the heat, so more scattering can raise them.", "By frequency, in steps of 25 cm⁻¹ from zero, the shares of the heat are 26, 41, 15, 8, 3, 1, 0, 1 and 1%, with 5% above 225. By branch, counted from the lowest at each wavevector, the first 6 carry 18, 32, 19, 3, 1 and 3%, and the other 57 together 23%.", "These are the 8 modes with the largest shares of the heat on this mesh of 325 wavevectors, each with its number of equivalent wavevectors, its frequency, speed and lifetime, and their joint share: branch 3 at q = (1/5, 0, 0), ×6, 31 cm⁻¹, 4.1 km/s, 5.6 ps, 10.0%; branch 2 at q = (1/5, 0, 0), ×6, 16 cm⁻¹, 2.2 km/s, 18 ps, 8.8%; branch 2 at q = (1/5, 0, 1/13), ×12, 21 cm⁻¹, 2.2 km/s, 9.6 ps, 7.8%; branch 1 at q = (1/5, 0, 1/13), ×12, 20 cm⁻¹, 2.1 km/s, 5.8 ps, 4.4%; branch 3 at q = (1/5, 0, 1/13), ×12, 39 cm⁻¹, 3.6 km/s, 1.6 ps, 3.7%; branch 3 at q = (0, 0, 1/13), ×2, 25 cm⁻¹, 4.0 km/s, 6.0 ps, 3.0%; branch 1 at q = (1/5, 0, 0), ×6, 16 cm⁻¹, 2.1 km/s, 5.6 ps, 2.5%; branch 2 at q = (1/5, 0, 2/13), ×12, 31 cm⁻¹, 2.0 km/s, 4.2 ps, 2.4%. The modes nearest Γ also stand for the longer waves that the mesh misses, so their shares, and those of the lowest frequencies, depend on the mesh. The four-phonon rates are sampled at random, so the lifetime and share of a mode that is scattered mostly that way can be far off.", "It would be 18% higher without four-phonon scattering, the same with one isotope of each element, and the same by relaxation times, which treat every collision as resisting the flow. Tunnelling between modes gives 51% of it, or 0.36 W/(m K), which is left out of the shares of the heat above. Our own correction for the longest sound waves, which phono3py's mesh samples poorly, gives 8% of the conductivity. In grains of 100 nm, whose walls scatter every phonon, it is 0.66 W/(m K), or 94% as much. That includes 0.36 W/(m K) of tunnelling, which was calculated again with the walls' scattering added to the modes' widths. Of the heat in those grains, tunnelling aside, half is carried below 38 cm⁻¹ and nine tenths below 109, and the lowest three branches carry 65%. With tunnelling, the conductivity within such a grain is 0.64 W/(m K) along a, 0.64 along b and 0.69 along c. Tunnelling isn't calculated again for the mean values without four-phonon scattering and with one isotope of each element, but is held at 0.36 W/(m K).", "By the fitted force constants, the lowest optical mode at Γ is 42 cm⁻¹, moving the atoms mostly along c, with 97% of its kinetic energy on Ba (81% on Ba1 and 15% on Ba2); and the lowest mode of the waves that double the cell, at M, is 33 cm⁻¹, moving the atoms mostly along c, with 88% of its kinetic energy on Ba (59% on Ba1 and 21% on Ba3) and 11% on F. Under 40 cm⁻¹ the fit can be off by tens of cm⁻¹, and can hide a weak instability. A mode can be low because its atoms are heavy, so these shares needn't show which atom is held most loosely.", "At 600 K its phonons are strongly damped. Heat then also shifts their frequencies, which is left out, and can change the value by a third or more.", "A separate calculation of its harmonic spectrum, by frozen waves, found no imaginary mode at its own wavevectors."]}, "run_times": {"this_property": ["Drawing of randomly displaced supercells: 2 s on 4 vCPUs (AMD EPYC).", "r²SCAN single point, 70 runs: from 8 s (63 atoms, 4 k-points) to 25 s (105 atoms, 4 k-points) on 16 vCPUs (AMD EPYC), summing to 16 min.", "r²SCAN single point, 2 runs (63 atoms, 3 k-points): 17 to 19 s each on 4 vCPUs (AMD EPYC).", "r²SCAN DFPT permittivity and Born charges with their ground state (21 atoms, 54 k-points, further k-points of its own for the field's response): 19 s on 16 vCPUs (AMD EPYC).", "phono3py and FourPhonon, phonon Boltzmann transport with three-phonon scattering and randomly sampled four-phonon processes, after a fit of force constants to given forces (21 atoms, 325 three-phonon q-points): 3.8 min on 16 vCPUs (AMD EPYC).", "Together these used 5.5 vCPU-hours."]}}